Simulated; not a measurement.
{"formula": "Ca2Ru5Ga9", "space_group": "I4/mmm", "property": "plasma frequency and Fermi velocity", "method": {"name": "r²SCAN", "program": "The DFT code and BoltzTraP2 26.3.1", "known_error": "In our tests on 28 metals, its plasma frequencies missed the measured ones by 13% in the median and were mostly too high, most of all in the magnets Fe and FeSn, at 1.7 and 2.6 times the measured."}, "notes": ["BoltzTraP2 interpolated the bands from 210 irreducible k-points. The sums over the Fermi surface are at 300 K, without spin–orbit coupling. The plasma frequency is Drude's, unscreened. All electrons are taken to have one mean free path λ, which isn't calculated. Correlations that make electrons heavier are left out."], "values": {"plasma_frequency_eV": 2.16, "rms_fermi_velocity_1e5_m_per_s": 3.41, "resistivity_times_mean_free_path_1e-16_ohm_m2": 37.3, "lowest_plasma_frequency_eV": 2.0, "highest_plasma_frequency_eV": 2.24, "resistivity_times_mean_free_path_along_best_axis_1e-16_ohm_m2": 34.7, "resistivity_times_mean_free_path_along_worst_axis_1e-16_ohm_m2": 43.7}, "structure": {"cell": {"a": 6.164, "c": 13.273}, "sites": [["Ca", "4c", 0, 0.5, 0], ["Ru", "2a", 0, 0, 0], ["Ru", "4d", 0, 0.5, 0.25], ["Ru", "4e", 0, 0, 0.3185], ["Ga", "2b", 0, 0, 0.5], ["Ga", "16m", 0.2093, 0.2093, 0.1488]], "relaxed_in": "r²SCAN", "starting_structure": "a calculated one, made by putting other elements into a structure from the Materials Project or the Crystallography Open Database and relaxing it with the learned potential PET-OMat"}, "ground_state": {"method": "r²SCAN", "program": "dft", "energy_above_hull_meV_per_atom": 0, "magnetic_order": "none"}, "notes_on_the_results": {"notes": ["The plasma frequency is 2.24 eV in the ab plane and 2.00 along c, with a root mean square of 2.16. On their own k-mesh, these sums have 0.24 states per eV and atom at the Fermi level.", "The resistivity times λ is 34.7 × 10⁻¹⁶ Ω m² in the ab plane and 43.7 along c, with a harmonic mean of 37.3."]}, "run_times": {"this_property": ["r²SCAN single point with band energies, 5 runs (16 atoms, 200 k-points): from 16 s (bands at 89 k-points) to 34 s (bands at 320 k-points) on 16 vCPUs, summing to 2.0 min.", "BoltzTraP2, band interpolation and Boltzmann transport, 3 runs (16 atoms, 6 bands): from 3 s (38 irreducible k-points) to 3 s (210 irreducible k-points) on 4 vCPUs (Intel Xeon), summing to 9 s.", "Together these used 33 vCPU-minutes."]}}